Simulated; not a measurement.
{"formula": "Zr4TiSiSb2", "space_group": "I4/mcm", "property": "orbital make-up of the electronic states", "method": {"name": "r²SCAN, with Löwdin's projections of the states", "program": "our DFT code", "known_error": "In our tests on 61 crystals, our DFT code and VASP agreed within 0.05 eV on a centre and 1 point on a share nine times in ten, but another choice of orbitals often changes a share by 10 to 60% of itself, and typically moves a centre by 0.1 eV, or by 0.3 for an early metal's d and 0.7 for a metal's p."}, "notes": ["Our DFT code projects the states on free atoms' orbitals, made orthogonal by Löwdin's method, and our own script averages over energy, so counts and shares are approximate.", "A shell's centre is the mean energy of the middle 80% of its filled states, over all its element's atoms, and its marks are the means around their 10% and 90% points. Its count includes its share of the bonds, so a formally empty shell has one too.", "Energies are from the Fermi level, and states are counted down to −17 eV. A shell may have gaps between its marks, so its centre is a mean and needn't be a level. Weight in a distant band can pull a mark far out, and the centre too.", "Densities of states are of both spins, and are converged to about 5%, except beside narrow peaks and in dips. Those at the Fermi level are averaged over about 0.1 eV, so beside a steep edge they take in its tail.", "The rest of the states lies in shells that aren't named, such as most elements' outer s, or in no orbital, as between the atoms. Most metals' empty p shells aren't projected on, so their neighbours' counts and shares take in part of that weight.", "These states are calculated without spin–orbit coupling, which would split Sb 5p."], "values": {"filled_shells": {"Zr 4d": {"electrons_per_atom": 3.3, "centre_eV": -1.99, "lower_mark_eV": -5.7, "upper_mark_eV": -0.5}, "Ti 3d": {"electrons_per_atom": 3.0, "centre_eV": -1.4, "lower_mark_eV": -4.1, "upper_mark_eV": -0.2}, "Si 3p": {"electrons_per_atom": 2.9, "centre_eV": -3.4, "lower_mark_eV": -6.4, "upper_mark_eV": -1.9}, "Sb 5s": {"electrons_per_atom": 1.5, "centre_eV": -10.42, "lower_mark_eV": -11.0, "upper_mark_eV": -8.8}, "Sb 5p": {"electrons_per_atom": 3.7, "centre_eV": -3.78, "lower_mark_eV": -5.3, "upper_mark_eV": -2.5}}, "states_at_the_fermi_level_per_eV_per_atom": 0.68, "mean_states_per_eV_per_atom_in_ranges_from_the_fermi_level": {"−1.5 to 0 eV": 0.86, "−0.3 to 0 eV": 0.54, "0 to 0.3 eV": 0.8, "0 to 1.5 eV": 0.64}, "shares_at_the_fermi_level_percent": {"Zr 4d": 63, "Ti 3d": 25, "Sb 5p": 3, "Si 3p": 1, "the rest": 8}, "states_at_the_fermi_level_per_eV_per_atom_of_its_element": {"Zr 4d": 0.85, "Ti 3d": 1.33, "Si 3p": 0.075, "Sb 5s": 0.011, "Sb 5p": 0.079}}, "structure": {"cell": {"a": 10.973, "c": 5.37}, "sites": [["Zr", "16k", 0.0781, 0.2089, 0], ["Ti", "4b", 0, 0.5, 0.25], ["Si", "4a", 0, 0, 0.25], ["Sb", "8h", 0.1564, 0.6564, 0]], "relaxed_in": "r²SCAN", "starting_structure": "a calculated one, made by putting other elements into a structure from the Materials Project or the Crystallography Open Database and relaxing it with the learned potential PET-OMat"}, "ground_state": {"method": "r²SCAN", "program": "our DFT code", "energy_above_hull_meV_per_atom": 0, "magnetic_order": "none"}, "notes_on_the_results": {"notes": ["Within 1.5 eV of the Fermi level the density of states, per eV and atom and averaged over about 0.1 eV, is highest (1.38) at −0.90 eV. It stays above half of that from −1.48 to −0.53 eV. Within 1.5 eV of the Fermi level it is lowest (0.45) at +0.80 eV."]}, "run_times": {"this_property": ["Our DFT code, r²SCAN single point with density of states (16 atoms, 8×8×8 k-mesh, 14×14×14 k-mesh for the density of states): 64 s on 16 vCPUs (AMD EPYC)."]}}